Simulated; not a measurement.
{"formula": "LaRhAuGe2", "space_group": "P4/nmm", "property": "orbital make-up of the electronic states", "method": {"name": "r²SCAN, with Löwdin's projections of the states", "program": "our DFT code", "known_error": "In our tests on 61 crystals, our DFT code and VASP agreed within 0.05 eV on a centre and 1 point on a share nine times in ten, but another choice of orbitals often changes a share by 10 to 60% of itself, and typically moves a centre by 0.1 eV, or by 0.3 for an early metal's d and 0.7 for a metal's p."}, "notes": ["Our DFT code projects the states on free atoms' orbitals, made orthogonal by Löwdin's method, and our own script averages over energy, so counts and shares are approximate.", "A shell's centre is the mean energy of the middle 80% of its filled states, over all its element's atoms, and its marks are the means around their 10% and 90% points. Its count includes its share of the bonds, so a formally empty shell has one too.", "Energies are from the Fermi level, and states are counted down to −12 eV, or −17 for La 5d, Ge 4s and Ge 4p. A shell may have gaps between its marks, so its centre is a mean and needn't be a level. Weight in a distant band can pull a mark far out, and the centre too.", "Densities of states are of both spins, and are converged to about 5%, except beside narrow peaks and in dips. Those at the Fermi level are averaged over about 0.1 eV, so beside a steep edge they take in its tail.", "The rest of the states lies in shells that aren't named, such as most elements' outer s, or in no orbital, as between the atoms. Most metals' empty p shells aren't projected on, so their neighbours' counts and shares take in part of that weight.", "The d shell of La is wide enough to take in part of the neighbours' states, so its weight in the filled states and at the Fermi level can be too high.", "The f shell of La is empty in the free atom, so its count is mixed in from other states, and its weight in the filled states and at the Fermi level depends much on the projection.", "These states are calculated without spin–orbit coupling, which would split Au 5d."], "structure": {"origin_choice": 2, "cell": {"a": 4.424, "c": 10.107}, "sites": [["La", "2c", 0.25, 0.25, 0.2552], ["Rh", "2c", 0.25, 0.25, 0.6116], ["Au", "2a", 0.75, 0.25, 0], ["Ge", "2b", 0.75, 0.25, 0.5], ["Ge", "2c", 0.25, 0.25, 0.8492]], "relaxed_in": "r²SCAN", "starting_structure": "a calculated one, made by putting other elements into a structure from the Materials Project or the Crystallography Open Database and relaxing it with the learned potential PET-OMat"}, "values": {"filled_shells": {"La 5d": {"electrons_per_atom": 2.1, "centre_eV": -2.56, "lower_mark_eV": -8.0, "upper_mark_eV": -0.3}, "La 4f": {"electrons_per_atom": 0.2, "centre_eV": -1.87, "lower_mark_eV": -5.6, "upper_mark_eV": -0.2}, "Rh 4d": {"electrons_per_atom": 8.4, "centre_eV": -2.73, "lower_mark_eV": -4.8, "upper_mark_eV": -1.0}, "Au 5d": {"electrons_per_atom": 9.6, "centre_eV": -4.85, "lower_mark_eV": -6.0, "upper_mark_eV": -3.2}, "Ge 4s": {"electrons_per_atom": 1.4, "centre_eV": -8.87, "lower_mark_eV": -10.2, "upper_mark_eV": -3.5}, "Ge 4p": {"electrons_per_atom": 2.8, "centre_eV": -3.13, "lower_mark_eV": -6.0, "upper_mark_eV": -0.5}}, "states_at_the_fermi_level_per_eV_per_atom": 0.45, "mean_states_per_eV_per_atom_in_ranges_from_the_fermi_level": {"−1.5 to 0 eV": 0.64, "−0.3 to 0 eV": 0.48, "0 to 0.3 eV": 0.41, "0 to 1.5 eV": 0.33}, "shares_at_the_fermi_level_percent": {"Ge 4p": 36, "La 5d": 27, "Rh 4d": 19, "Au 5d": 5, "La 4f": 4, "Ge 4s": 3, "the rest": 7}, "states_at_the_fermi_level_per_eV_per_atom_of_its_element": {"La 5d": 0.61, "La 4f": 0.094, "Rh 4d": 0.44, "Au 5d": 0.1, "Ge 4s": 0.031, "Ge 4p": 0.4}}, "ground_state": {"method": "r²SCAN", "program": "our DFT code", "energy_above_hull_meV_per_atom": 0, "magnetic_order": "none"}, "notes_on_the_results": {"notes": ["Within 1.5 eV of the Fermi level the density of states, per eV and atom and averaged over about 0.1 eV, is highest (0.74) at −0.65 eV. It stays above half of that from −2.78 to +0.33 eV, which reaches beyond those 1.5 eV. Within 1.5 eV of the Fermi level it is lowest (0.28) at +1.20 eV."]}, "run_times": {"this_property": ["Our DFT code, r²SCAN single point with density of states (10 atoms, 256 k-points, 1,575-point k-mesh for the density of states): 22 s on 16 vCPUs (AMD EPYC)."]}}